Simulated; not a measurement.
{"material": "amorphous SiO₂/largely crystalline HfO₂ with an oxide layer of Ta", "family": "dipole layers between amorphous silica and largely crystalline hafnia", "design": {"dopant": "Ta", "codopant": null, "share": 50}, "added_cations_1e14_per_cm2": {"Ta": 7.26}, "method": "Learned potentials made this structure. NEP89 quenched the two films, and PET-MAD relaxed them, and then, with every mass set to 25 u, melted the middle of the stack at 5000 K, held it at 3200 K for 4.5 ps, cooled it to 1400 K in 9 ps and then to 100 K, and relaxed it. r²SCAN at 500 eV (PAW, Γ point, dipole correction) then relaxed it for up to 12 steps, towards 0.12 eV/Å. Atoms tagged 0 stayed where the potentials put them, and those tagged 2 moved as one body. The undoped stacks' and crystalline oxides' values were calculated beforehand in the DFT code, with the same PAW files. A threshold shift is the vacuum step of a blank, which is the same stack with a layer of HfO₂, less this stack's.", "check_against_measurements": "This method missed its check: for six elements, differences between mean shifts were 0.32 V off, where 0.25 was allowed and predicting no change gives 0.44. That supports a large change's direction, and not its size. The other quantities are unchecked.", "limits": "There is no silicon channel, gate metal or fixed charge, and the layer was put at the interface by hand. The potentials have no explicit long-range electrostatics. PET-MAD's energies favour large dipoles more than r²SCAN's do, so it probably exaggerates differences between layers. The slab's free faces can set its gap. The melt's height is fixed by an assumed volume for each oxide, which the added thickness mostly repeats.", "note": "This is one small glass. Its step scatters from glass to glass by 0.6 to 1.2 V, depending on the layer, so only the mean of many is a prediction. A state's shares are as the DFT code divides it among the atoms, and another division would give other shares.", "zero_of_the_shifts": "The blank only adds HfO₂ to HfO₂, which should shift nothing, yet its vacuum step lies 0.26 ± 0.05 V from that of the stack with no layer, for an unknown cause. So the zero of these shifts is unsure by about that much, and those from the blank were mostly more negative than the measured ones. This layer's mean shift is negative from the blank and positive from the stack with no layer, so the calculation doesn't show which way it moves a threshold.", "threshold_shift_of_all_cells_V": {"mean": -0.119, "standard_error": 0.067, "cells": 127, "mean_from_the_stack_with_no_layer": 0.142}, "r2SCAN": {"vacuum_step_hafnia_less_silica_eV": -0.753, "slab_gap_eV": 4.108, "highest_filled_state_shares": {"O": 0.95, "Si": 0.0, "Hf": 0.01, "Ta": 0.04}, "lowest_empty_state_shares": {"O": 0.36, "Si": 0.02, "Hf": 0.11, "Ta": 0.51}, "threshold_shift_V": -0.835, "largest_force_left_eV_per_angstrom": 0.045, "dopants": {"Ta": {"effective_coordination_number": 5.08, "oxygen_bond_angstrom": 1.951, "share_of_its_oxygens_on_Si": 0.07, "share_of_its_oxygens_on_Hf": 0.6}}, "Si_O_Si_bridges": 45, "oxygens_on_one_Si": 5, "O_O_bonds": 0}, "structure_from_the_learned_potentials": {"cell_angstrom": [10.5, 10.5, 30.0], "elements": "O Si O O Si O O O O O O O Si Si O O Si Si O O Si O O O O O O Si Si O Si Si O Si Si Si O Si O O O Si Si O O O O O Si Si O O Si Si O O O O O O Si O O O O Si O O O O Si O O O O Hf O O Hf O O O O O O O Hf O O O O O O Hf O O O O Hf O O O Hf Hf O O Hf Hf O O O O O O O O Hf O Hf O Hf Hf O Hf O Hf O Hf O Hf Hf O Hf O O Hf O Hf Hf O O Hf O Hf Ta Ta O O O O O Ta O O O O O O Ta O O O O Ta O Ta Ta Ta O O O O", "tags": "1110101000100111000001001001111110110001010111110001001000010100101100101222221122111122212121221122121111222111111212221222212121112121222112111111111111111111111111111111", "positions_angstrom": [[3.023, 6.425, 12.115], [9.693, 8.028, 11.554], [6.863, 5.152, 12.276], [10.174, 3.996, 5.336], [6.397, 1.138, 11.941], [6.128, 1.006, 5.814], [5.824, 1.469, 10.418], [4.032, 7.667, 8.438], [0.287, 7.834, 7.652], [8.171, 8.088, 8.002], [2.819, 0.726, 12.281], [9.475, 1.37, 5.727], [5.433, 10.312, 6.708], [2.76, 4.242, 9.502], [9.697, 8.471, 9.984], [10.058, 1.331, 11.257], [9.619, 8.668, 8.402], [2.504, 10.096, 6.97], [2.319, 4.42, 5.715], [2.261, 8.677, 6.168], [0.765, 8.012, 6.108], [6.83, 6.795, 10.062], [1.303, 0.606, 6.597], [10.314, 9.224, 5.497], [7.719, 0.223, 11.721], [5.412, 8.695, 6.391], [7.575, 3.194, 5.638], [1.831, 6.7, 11.09], [3.915, 10.054, 12.161], [5.564, 7.341, 12.304], [6.894, 6.658, 11.695], [9.23, 2.435, 10.388], [10.223, 3.635, 9.745], [4.936, 7.294, 7.133], [4.112, 7.244, 13.057], [7.61, 3.786, 12.716], [6.409, 2.52, 7.94], [6.594, 1.3, 9.002], [6.242, 6.45, 7.58], [1.933, 5.507, 9.938], [8.523, 5.543, 8.56], [9.238, 0.349, 12.317], [10.264, 0.127, 6.381], [8.182, 1.588, 9.438], [8.3, 7.386, 12.06], [2.094, 8.014, 10.226], [4.148, 6.482, 14.457], [5.304, 0.218, 12.668], [9.132, 2.937, 6.045], [0.816, 5.0, 5.968], [6.099, 10.469, 8.191], [0.355, 6.88, 11.709], [6.217, 2.586, 6.315], [9.75, 4.507, 8.434], [2.92, 3.101, 10.533], [9.269, 3.171, 7.649], [0.504, 5.069, 7.566], [4.152, 6.164, 6.257], [0.719, 6.55, 5.404], [4.162, 9.485, 10.613], [3.755, 4.588, 6.487], [1.024, 3.705, 13.018], [2.544, 9.824, 8.562], [3.454, 4.271, 8.051], [9.956, 9.397, 12.361], [7.463, 6.754, 8.573], [6.612, 2.491, 12.833], [8.457, 3.396, 11.408], [3.888, 0.28, 6.567], [4.923, 3.544, 5.989], [3.302, 8.739, 9.471], [9.679, 10.195, 7.844], [3.84, 7.711, 21.0], [2.699, 2.458, 22.644], [10.473, 2.449, 22.838], [4.103, 7.699, 23.134], [2.731, 0.7, 24.595], [7.983, 0.701, 24.595], [2.69, 2.677, 12.649], [7.817, 6.473, 16.031], [10.467, 5.946, 22.843], [7.977, 4.2, 24.61], [4.065, 3.909, 13.096], [0.175, 10.16, 15.12], [1.488, 2.988, 17.701], [3.85, 4.192, 20.98], [9.35, 4.196, 23.134], [2.727, 4.198, 24.604], [0.292, 0.694, 24.653], [3.618, 2.455, 19.067], [2.691, 5.943, 22.647], [6.172, 2.1, 19.51], [7.94, 5.944, 22.648], [2.676, 5.909, 20.504], [7.95, 2.46, 22.648], [10.474, 9.444, 22.835], [6.607, 4.404, 20.363], [6.643, 7.482, 20.453], [1.441, 2.448, 24.226], [7.98, 7.697, 24.599], [1.119, 6.117, 18.148], [5.539, 7.704, 24.664], [4.093, 4.551, 14.973], [10.36, 7.555, 19.131], [3.902, 0.752, 20.952], [9.08, 4.206, 21.128], [4.103, 4.2, 23.133], [6.692, 2.452, 24.231], [5.22, 9.448, 22.842], [9.93, 0.437, 17.338], [1.352, 7.496, 20.57], [1.364, 0.77, 20.578], [9.197, 7.73, 20.992], [1.353, 4.257, 20.177], [1.911, 8.092, 16.104], [0.289, 7.697, 24.659], [7.926, 5.859, 20.579], [5.543, 0.7, 24.656], [9.355, 7.695, 23.131], [5.536, 4.2, 24.663], [7.887, 9.333, 20.506], [4.109, 0.702, 23.13], [2.728, 7.697, 24.601], [6.687, 5.949, 24.234], [5.224, 2.453, 22.841], [7.984, 2.595, 20.422], [5.216, 5.952, 22.848], [2.254, 9.463, 20.442], [2.698, 9.447, 22.646], [5.093, 4.063, 18.985], [0.023, 4.172, 18.435], [1.883, 4.95, 15.535], [1.44, 9.444, 24.226], [6.152, 9.892, 19.664], [7.95, 9.447, 22.647], [2.316, 2.478, 20.614], [0.286, 4.196, 24.66], [9.36, 0.696, 23.129], [6.69, 9.449, 24.228], [3.73, 9.477, 19.026], [8.644, 0.676, 20.898], [1.436, 5.944, 24.23], [7.98, 9.738, 15.885], [5.087, 7.905, 19.268], [0.919, 6.543, 16.172], [9.176, 1.014, 15.675], [4.653, 1.084, 17.36], [6.11, 4.397, 15.079], [9.194, 5.838, 19.04], [2.252, 0.475, 16.873], [10.012, 7.855, 16.958], [0.878, 9.748, 16.759], [4.184, 3.88, 17.025], [3.033, 2.568, 15.014], [8.641, 4.113, 13.98], [6.187, 8.013, 17.602], [9.173, 2.851, 18.92], [0.029, 2.464, 15.313], [7.604, 4.46, 16.169], [0.993, 9.226, 18.789], [8.023, 2.501, 16.136], [10.43, 6.204, 14.606], [8.571, 8.706, 18.715], [7.93, 8.172, 16.868], [6.689, 4.513, 17.762], [0.083, 4.181, 14.578], [4.847, 0.735, 19.175], [3.02, 2.246, 16.88], [3.568, 8.779, 13.103], [4.211, 5.99, 19.069], [8.983, 1.024, 13.736], [9.788, 4.667, 16.551]]}, "structure_after_r2SCAN": {"cell_angstrom": [10.5, 10.5, 30.0], "elements": "O Si O O Si O O O O O O O Si Si O O Si Si O O Si O O O O O O Si Si O Si Si O Si Si Si O Si O O O Si Si O O O O O Si Si O O Si Si O O O O O O Si O O O O Si O O O O Si O O O O Hf O O Hf O O O O O O O Hf O O O O O O Hf O O O O Hf O O O Hf Hf O O Hf Hf O O O O O O O O Hf O Hf O Hf Hf O Hf O Hf O Hf O Hf Hf O Hf O O Hf O Hf Hf O O Hf O Hf Ta Ta O O O O O Ta O O O O O O Ta O O O O Ta O Ta Ta Ta O O O O", "tags": "1110101000100111000001001001111110110001010111110001001000010100101100101222221122111122212121221122121111222111111212221222212121112121222112111111111111111111111111111111", "positions_angstrom": [[3.035, 6.433, 12.113], [9.701, 7.955, 11.53], [6.851, 5.091, 12.173], [10.174, 3.996, 5.336], [6.392, 1.076, 11.898], [6.128, 1.006, 5.814], [5.809, 1.462, 10.4], [4.032, 7.667, 8.438], [0.287, 7.834, 7.652], [8.171, 8.088, 8.002], [2.776, 0.59, 12.195], [9.475, 1.37, 5.727], [5.433, 10.312, 6.708], [2.764, 4.158, 9.49], [9.693, 8.422, 9.972], [10.047, 1.26, 11.164], [9.619, 8.668, 8.402], [2.504, 10.096, 6.97], [2.319, 4.42, 5.715], [2.261, 8.677, 6.168], [0.765, 8.012, 6.108], [6.82, 6.805, 10.049], [1.303, 0.606, 6.597], [10.314, 9.224, 5.497], [7.688, 0.13, 11.618], [5.412, 8.695, 6.391], [7.575, 3.194, 5.638], [1.851, 6.66, 11.071], [3.923, 9.975, 12.143], [5.596, 7.31, 12.305], [6.902, 6.618, 11.668], [9.237, 2.394, 10.32], [10.239, 3.61, 9.722], [4.936, 7.294, 7.133], [4.148, 7.206, 13.052], [7.589, 3.726, 12.625], [6.409, 2.52, 7.94], [6.594, 1.3, 9.002], [6.242, 6.45, 7.58], [1.983, 5.426, 9.983], [8.523, 5.543, 8.56], [9.215, 0.272, 12.199], [10.264, 0.127, 6.381], [8.188, 1.54, 9.381], [8.317, 7.31, 12.05], [2.076, 7.965, 10.185], [4.212, 6.387, 14.421], [5.286, 0.193, 12.643], [9.132, 2.937, 6.045], [0.816, 5.0, 5.968], [6.099, 10.469, 8.191], [0.361, 6.813, 11.658], [6.217, 2.586, 6.315], [9.75, 4.507, 8.434], [2.897, 2.939, 10.423], [9.269, 3.171, 7.649], [0.504, 5.069, 7.566], [4.152, 6.164, 6.257], [0.719, 6.55, 5.404], [4.184, 9.39, 10.613], [3.755, 4.588, 6.487], [1.016, 3.568, 12.79], [2.544, 9.824, 8.562], [3.454, 4.271, 8.051], [9.95, 9.337, 12.308], [7.463, 6.754, 8.573], [6.625, 2.419, 12.783], [8.415, 3.34, 11.303], [3.888, 0.28, 6.567], [4.923, 3.544, 5.989], [3.286, 8.716, 9.461], [9.679, 10.195, 7.844], [3.845, 7.569, 20.674], [2.696, 2.295, 22.32], [10.47, 2.287, 22.514], [4.1, 7.536, 22.81], [2.728, 0.538, 24.271], [7.98, 0.539, 24.271], [2.698, 2.543, 12.548], [7.857, 6.344, 15.768], [10.464, 5.783, 22.519], [7.974, 4.038, 24.285], [4.063, 3.849, 12.873], [0.182, 10.058, 14.867], [1.52, 2.824, 17.468], [3.864, 4.022, 20.648], [9.347, 4.034, 22.81], [2.724, 4.035, 24.28], [0.289, 0.532, 24.329], [3.643, 2.27, 18.755], [2.687, 5.781, 22.322], [6.205, 1.942, 19.181], [7.937, 5.781, 22.324], [2.681, 5.749, 20.176], [7.947, 2.297, 22.324], [10.471, 9.282, 22.511], [6.625, 4.23, 20.087], [6.666, 7.318, 20.128], [1.438, 2.286, 23.902], [7.977, 7.534, 24.275], [1.177, 5.966, 17.883], [5.535, 7.541, 24.34], [4.174, 4.428, 14.754], [10.387, 7.401, 18.844], [3.926, 0.6, 20.632], [9.105, 4.048, 20.797], [4.1, 4.038, 22.809], [6.689, 2.289, 23.907], [5.216, 9.286, 22.518], [9.993, 0.282, 17.124], [1.366, 7.33, 20.284], [1.39, 0.592, 20.267], [9.211, 7.57, 20.673], [1.366, 4.097, 19.904], [1.95, 7.953, 15.792], [0.285, 7.535, 24.334], [7.937, 5.693, 20.264], [5.54, 0.538, 24.332], [9.352, 7.532, 22.807], [5.533, 4.038, 24.338], [7.906, 9.18, 20.198], [4.106, 0.54, 22.806], [2.725, 7.534, 24.277], [6.684, 5.787, 23.91], [5.221, 2.29, 22.517], [8.0, 2.43, 20.108], [5.213, 5.789, 22.523], [2.296, 9.287, 20.129], [2.694, 9.285, 22.321], [5.116, 3.9, 18.718], [0.041, 4.017, 18.192], [1.9, 4.792, 15.277], [1.437, 9.282, 23.902], [6.181, 9.731, 19.372], [7.946, 9.285, 22.322], [2.329, 2.298, 20.293], [0.283, 4.033, 24.336], [9.357, 0.534, 22.804], [6.687, 9.286, 23.904], [3.766, 9.319, 18.699], [8.666, 0.517, 20.586], [1.433, 5.782, 23.906], [7.995, 9.642, 15.648], [5.113, 7.741, 18.956], [0.954, 6.413, 15.91], [9.185, 0.915, 15.514], [4.69, 0.934, 17.045], [6.182, 4.261, 14.817], [9.223, 5.689, 18.735], [2.294, 0.325, 16.56], [10.052, 7.719, 16.667], [0.919, 9.596, 16.465], [4.227, 3.718, 16.756], [3.058, 2.424, 14.741], [8.669, 4.023, 13.842], [6.206, 7.882, 17.29], [9.19, 2.681, 18.608], [0.058, 2.329, 15.124], [7.661, 4.351, 15.943], [1.051, 9.041, 18.485], [8.038, 2.383, 15.971], [10.456, 6.065, 14.365], [8.598, 8.552, 18.409], [7.948, 8.054, 16.587], [6.714, 4.421, 17.518], [0.134, 4.037, 14.375], [4.877, 0.565, 18.858], [3.048, 2.091, 16.618], [3.62, 8.737, 13.141], [4.242, 5.834, 18.773], [8.941, 0.976, 13.596], [9.815, 4.54, 16.317]]}, "run_times": ["melt and quench of 2 cells with the learned potential PET-MAD, 64 runs (172 atoms): 2,169 to 5,211 s each on 4 vCPUs (AMD EPYC, Intel Xeon).", "r²SCAN relaxation, 128 runs (172 atoms): 123 to 933 s each on 16 vCPUs (AMD EPYC, Intel Xeon).", "HSE06 single point, 4 runs (172 atoms): 501 to 856 s each on 16 vCPUs (AMD EPYC, Intel Xeon)."]}